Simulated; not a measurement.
{"material": "amorphous In₅₇Ga₃₃Si₁₀ oxide", "nominal_atomic_percent": {"Ga": 12.94, "In": 22.35, "O": 60.78, "Si": 3.92}, "how_its_cells_were_made": "The learned potential PET-MAD-S 1.6 cooled 6 melts of about 101 atoms (starting temperature 3300 to 3500 K) at 73 to 77 K/ps, with its pressure corrected to DFT's, to 45% of their starting temperature, and then to 300 K in a few ps. VASP, in r²SCAN+rVV10 without spin, then relaxed each glass's atoms and volume at 0 K. Springs kept the hot anions from pairing. So fast a quench leaves more disorder than a real glass has, and the composition may really crystallise or unmix.", "cells": 6, "density": {"method": "The volume that VASP's r²SCAN+rVV10 gave after the learned potential's quench.", "known_error": "It was 4% from the measured density (root mean square) in 45 oxide glasses and dense films.", "g_per_cm3": 5.92}, "thermal_conductivity": {"method": "Calculated by the harmonic theory of Allen and Feldman, in r²SCAN+rVV10 without spin, by our plane-wave PAW DFT code. That relaxed each cell's atoms again at its volume, to 0.003 eV/Å, and found its force constants by perturbation theory, at 500 eV and Γ. They were interpolated to 4×4×4 wavevectors, with the long-ranged forces of the Born charges. A mode's diffusivity sums its couplings to the others by the heat flux, and we gave that sum's delta function a Gaussian's standard deviation of 1 to 1.1 meV, which is four spacings of the lower half of the modes. The modes have Bose–Einstein statistics, and the structure is frozen at every temperature. Anharmonicity, the long free paths of sound waves, any electrons' heat and a film's interfaces are left out.", "known_error": "It usually reads low, and it failed its check on films. For about 55 bulk oxide glasses at room temperature, it gave a median 0.8 of the measured value, and 0.65 to 1.1 for eight in ten. About a quarter of those were measured as diffusivities, which we multiplied by our own heat capacities. For 19 oxide and nitride films the median was 0.8 too, but that range was 0.5 to 1.6, and it predicted the changes between one laboratory's films no better than assuming none. In–Zn and In–Ga–Zn oxides read 0.45 to 0.75, and no oxide of Hf or Zr could be checked. Other temperatures are nearly unchecked, and the cold values can be much lower still, as Si₃N₄'s was at 100 K.", "numerical_tests": "In tests on three to fourteen oxide cells each, other k-points, a higher cutoff or HSE06 moved the value at 300 K by under 2%. Twice the atoms moved Al₂O₃'s by 2%, and SiO₂'s by −1 ± 8%. VASP's force constants, with our own sum, agreed within 3% in two cells.", "cautions": ["Some of these results are doubtful; see the notes after them."], "at_300_k_w_per_m_k": 0.725, "its_standard_error_over_the_cells": 0.01, "by_cell_at_300_k_w_per_m_k": {"1": 0.707, "2": 0.75, "3": 0.69, "4": 0.719, "5": 0.72, "6": 0.764}, "thermal_diffusivity_at_300_k_mm2_per_s": 0.297, "by_temperature_w_per_m_k": {"100 K": 0.422, "150 K": 0.547, "200 K": 0.63, "250 K": 0.686, "300 K": 0.725, "400 K": 0.772, "500 K": 0.798, "600 K": 0.813}, "notes_on_the_results": {"cautions": ["In cell 6, the Bragg reflections are near or over our limit for a glass, so there may be some crystalline order."]}}, "minimum_thermal_conductivity": {"method": "Cahill and Pohl's formula, for comparison, with the speeds of sound from Voigt's averages of VASP's r²SCAN+rVV10 elastic constants. For those a learned potential proposed how the ions follow a strain.", "known_error": "For about 75 oxides and nitrides, the value at 300 K was a median 1.0 times the measured one, and 0.7 to 1.6 for eight in ten. Such cells' Young's moduli average about a fifth under the measured ones, so the speeds are probably a tenth low.", "longitudinal_and_transverse_speeds_km_per_s": [4.99, 2.6], "at_300_k_w_per_m_k": 0.93, "at_high_temperature_w_per_m_k": 1.0}, "thermodynamics": {"method": "Our harmonic sums over the same r²SCAN+rVV10 modes of our DFT code, at constant volume.", "known_error": "They weren't checked against measurements. They leave out anharmonicity, expansion, the glass transition and the configurational entropy.", "heat_capacity_j_per_g_k": {"100 K": 0.182, "150 K": 0.264, "200 K": 0.328, "250 K": 0.376, "300 K": 0.412, "400 K": 0.459, "500 K": 0.486, "600 K": 0.503}, "vibrational_entropy_at_300_k_j_per_k_and_mole_of_atoms": 20.6, "zero_point_energy_mev_per_atom": 68.8}, "vibrations": {"method": "Our sums over the same harmonic r²SCAN+rVV10 modes and Allen–Feldman diffusivities of our DFT code, with the cells pooled. A participation ratio is 1 where all atoms share a mode's energy equally.", "known_error": "They weren't checked against measurements. In four cells of various glasses, VASP's wavenumbers agreed within about 5 cm⁻¹ (root mean square). So small a cell describes the lowest band poorly, and overstates a localised mode's participation ratio.", "columns": ["per cent of the modes", "their mean diffusivity in mm²/s", "per cent of the conductivity at 300 K", "their mean participation ratio at Γ", "per cent of the infrared intensity at Γ, by the Born charges of every cell"], "by_wavenumber_per_cm": {"0 to 100": [10.3, 0.535, 24.5, 0.25, 1.5], "100 to 200": [20.5, 0.387, 33.9, 0.35, 6.3], "200 to 300": [16.5, 0.268, 17.7, 0.39, 11.7], "300 to 400": [11.9, 0.184, 7.8, 0.28, 13.8], "400 to 500": [10.9, 0.206, 6.9, 0.24, 20.6], "500 to 600": [11.4, 0.206, 6.1, 0.22, 17.0], "600 to 700": [8.6, 0.132, 2.4, 0.14, 10.0], "700 to 800": [4.6, 0.055, 0.4, 0.05, 4.9], "800 to 900": [2.1, 0.029, 0.1, 0.04, 3.9], "900 to 1000": [2.3, 0.05, 0.1, 0.04, 7.4], "1000 to 1100": [0.9, 0.057, 0.0, 0.04, 2.9]}}, "dielectric_response": {"method": "Perturbation theory in r²SCAN+rVV10 by our DFT code, on a shifted 2×2×2 mesh, with the ions' part from the harmonic modes at Γ. One soft mode can dominate that part in a cell, so these are medians over every cell.", "known_error": "These weren't themselves checked against measurements. In 356 oxide cells both constants were a median 2% above those of a method in VASP, whose static constant erred by about 25% against measured oxides. That one was 1.6 to 1.8 times too high for five of nine films with much La or Zr, and only 0.4 to 0.6 of the four highest measured constants, those of Nb₂O₅, SrTa₂O₆, LaLuO₃ and a bismuth borate.", "electronic_dielectric_constant": 3.92, "static_dielectric_constant": 13.8, "mean_born_charges_e": {"Ga": 2.96, "In": 3.23, "O": -2.03, "Si": 3.26}}, "run_times": ["r²SCAN+rVV10 relaxation, perturbation theory with a field and Allen–Feldman sums in our DFT code, 6 runs (97 to 102 atoms): 587 to 832 s each on 16 vCPUs (AMD EPYC, Intel Xeon)."]}